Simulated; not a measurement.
{"material": "amorphous Be₀.₉Hf₀.₁O₁.₁ on Si", "family": "amorphous insulators on silicon, germanium and other cubic channels", "design": {"channel": "Si", "host": "Be", "guest": "Hf", "share": 0.1, "nitrogen": 0}, "what": "one periodic stack of amorphous Be₀.₉Hf₀.₁O₁.₁ and Si(001), with two interfaces", "formula": "Be67Hf7O97Si88", "method": "A stack is periodic, with two abrupt interfaces on Si(001), and has no native oxide, interlayer, hydrogen or fixed charge. The insulator has just enough extra anions to take the electrons of the faces' cut bonds. The insulator was melted and quenched between the faces by the learned potential PET-MAD, with every mass set to 25 u, under restraints that keep the channel whole, its back bonds free of anions, the anions apart and the film unpolarised. Then r²SCAN relaxed it for up to about eight steps at one k-point, with the channel's inner planes held, and lined up the two sides by the potentials at their atoms. The insulator's edges are medians over 6 cells of the glass alone, which PET-MAD quenched and r²SCAN relaxed. They are from PBE0 with 1/ε∞ of exact exchange, in one snapshot of PET-MAD's zero-point and 300 K vibrations. The channel's edges are HSE06's at r²SCAN's lattice, with the valence edge raised as spin–orbit coupling raises r²SCAN's. The code is our DFT code, but for the channel's lattice and spin–orbit shift and the glass's ε∞, which are VASP's.", "check_against_measurements": {"summary": "This method failed its check, against internal photoemission from one group on 12 channels and photoemission from seven groups on silicon. Between channels, a change in the insulator's conduction edge over the channel's valence edge was 0.68 eV off (root mean square), where 0.5 was allowed and predicting no change gives 0.70. A change of insulator was 0.69 eV off for electrons, against 0.64, and 0.87 for holes, against 0.92. Without silica, both were about twice as far off as predicting no change. Against internal photoemission, the conduction edges of insulators other than silica lay 0.5 eV too low on silicon, on average, and 0.5 eV too high on germanium. Barriers for holes were 0.7 eV too high on average, and Al₂O₃'s and HfO₂'s on silicon 0.9 to 2.3 eV too high. Nine of the alloy channels weren't compared, SiGe among them. The channel's gap, which the barrier for electrons subtracts, is unchecked, as are the density, the permittivity and the bonds.", "properties": {}}, "caveats": ["The potential feels no long-range field, and it sets where the ions near the interface end up, and so the interface's dipole. Melting eight pairs again in r²SCAN moved their mean barriers by up to 0.7 eV, and the standard errors leave that out.", "A stack has a gap if r²SCAN gives it over 0.3 eV at its one k-point. The others are averaged in, and the mean is unsound if they are the majority.", "By our own rule, a cell is partly crystallised if its cations' strongest Bragg peak is over half a perfect crystal's. Glassy ones have 0.15 to 0.4 of it, and some lie between.", "The hybrid's gaps of these glasses can miss those of real films by about 2 eV either way. Silica's is 9.9 eV against a measured 8.9 (Afanas'ev and Stesmans, 2000)."], "this_stack": {"electron_barrier_ev": 2.327, "hole_barrier_ev": 4.218, "r2scan_gap_at_one_k_point_ev": 1.271}, "mean_of_all_stacks": {"electron_barrier_ev": 2.727, "hole_barrier_ev": 3.819, "percent_with_a_gap": 80.0}, "partly_crystallised": false, "strongest_bragg_peak_of_the_cations": 0.21, "mean_atom_of_the_channel_faces": {"bonds_to_insulator_anions": 2.0, "bonds_to_insulator_cations": 0.0, "bonds_along_the_face": 0.0, "share_with_under_four_bonds": 0.0}, "largest_force_left_ev_angstrom": 0.073, "quench_ps": 14.7, "structure_from_learned_potential": {"lattice_angstrom": [[10.88, 0.0, 0.0], [0.0, 10.88, 0.0], [0.0, 0.0, 30.448]], "sites_fractional": [["Si", 0.9669, 0.9804, 0.4472], ["Si", 0.2568, 0.2654, 0.446], ["Si", 0.9748, 0.4786, 0.4472], ["Si", 0.2673, 0.7692, 0.4496], ["Si", 0.4797, 0.9737, 0.4452], ["Si", 0.7687, 0.2711, 0.4454], ["Si", 0.4583, 0.4772, 0.4471], ["Si", 0.7653, 0.7672, 0.4437], ["Si", 0.1179, 0.3738, 0.4018], ["Si", 0.3742, 0.1259, 0.4038], ["Si", 0.1226, 0.8772, 0.4059], ["Si", 0.3652, 0.6252, 0.4023], ["Si", 0.6173, 0.3777, 0.4048], ["Si", 0.8712, 0.1257, 0.4012], ["Si", 0.6232, 0.8732, 0.4], ["Si", 0.8738, 0.6228, 0.4018], ["Si", 0.9992, 0.2473, 0.3569], ["Si", 0.2473, 0.0007, 0.359], ["Si", 0.002, 0.7495, 0.3587], ["Si", 0.2442, 0.4989, 0.3573], ["Si", 0.5008, 0.2482, 0.3584], ["Si", 0.7469, 0.0008, 0.3566], ["Si", 0.4972, 0.7453, 0.3574], ["Si", 0.745, 0.4999, 0.3582], ["Si", 0.125, 0.125, 0.3127], ["Si", 0.375, 0.375, 0.3127], ["Si", 0.125, 0.625, 0.3127], ["Si", 0.375, 0.875, 0.3127], ["Si", 0.625, 0.125, 0.3127], ["Si", 0.875, 0.375, 0.3127], ["Si", 0.625, 0.625, 0.3127], ["Si", 0.875, 0.875, 0.3127], ["Si", 0.0, 0.0, 0.268], ["Si", 0.25, 0.25, 0.268], ["Si", 0.0, 0.5, 0.268], ["Si", 0.25, 0.75, 0.268], ["Si", 0.5, 0.0, 0.268], ["Si", 0.75, 0.25, 0.268], ["Si", 0.5, 0.5, 0.268], ["Si", 0.75, 0.75, 0.268], ["Si", 0.125, 0.375, 0.2233], ["Si", 0.375, 0.125, 0.2233], ["Si", 0.125, 0.875, 0.2233], ["Si", 0.375, 0.625, 0.2233], ["Si", 0.625, 0.375, 0.2233], ["Si", 0.875, 0.125, 0.2233], ["Si", 0.625, 0.875, 0.2233], ["Si", 0.875, 0.625, 0.2233], ["Si", 0.0, 0.25, 0.1787], ["Si", 0.25, 0.0, 0.1787], ["Si", 0.0, 0.75, 0.1787], ["Si", 0.25, 0.5, 0.1787], ["Si", 0.5, 0.25, 0.1787], ["Si", 0.75, 0.0, 0.1787], ["Si", 0.5, 0.75, 0.1787], ["Si", 0.75, 0.5, 0.1787], ["Si", 0.125, 0.125, 0.134], ["Si", 0.375, 0.375, 0.134], ["Si", 0.125, 0.625, 0.134], ["Si", 0.375, 0.875, 0.134], ["Si", 0.625, 0.125, 0.134], ["Si", 0.875, 0.375, 0.134], ["Si", 0.625, 0.625, 0.134], ["Si", 0.875, 0.875, 0.134], ["Si", 0.003, 0.9984, 0.0885], ["Si", 0.2532, 0.2487, 0.0887], ["Si", 0.0046, 0.4988, 0.0895], ["Si", 0.2506, 0.751, 0.0898], ["Si", 0.5049, 0.9962, 0.0905], ["Si", 0.7468, 0.2557, 0.0896], ["Si", 0.5038, 0.4991, 0.0871], ["Si", 0.7534, 0.7473, 0.088], ["Si", 0.1349, 0.3794, 0.0442], ["Si", 0.387, 0.1256, 0.0465], ["Si", 0.133, 0.8767, 0.0429], ["Si", 0.3785, 0.6302, 0.0452], ["Si", 0.633, 0.3813, 0.0394], ["Si", 0.8758, 0.1304, 0.0483], ["Si", 0.6314, 0.8766, 0.0443], ["Si", 0.8855, 0.6257, 0.0438], ["Si", 0.9896, 0.2655, 0.0049], ["Si", 0.2897, 0.9794, 0.0023], ["Si", 0.0293, 0.7305, 0.9991], ["Si", 0.2403, 0.5267, 0.9987], ["Si", 0.5256, 0.2291, 0.9992], ["Si", 0.7365, 0.0276, 0.0029], ["Si", 0.4887, 0.7691, 0.0009], ["Si", 0.795, 0.4804, 0.9961], ["O", 0.9047, 0.6012, 0.8675], ["Be", 0.6728, 0.6263, 0.9273], ["Be", 0.5987, 0.7006, 0.7213], ["O", 0.756, 0.008, 0.5389], ["O", 0.5044, 0.5443, 0.4927], ["Be", 0.0193, 0.5575, 0.8429], ["Be", 0.3141, 0.5813, 0.5685], ["Be", 0.1798, 0.9967, 0.7403], ["Be", 0.283, 0.8332, 0.5737], ["Be", 0.7119, 0.9015, 0.7209], ["Be", 0.7353, 0.59, 0.7468], ["Be", 0.6746, 0.0675, 0.5049], ["O", 0.2585, 0.0602, 0.8673], ["Be", 0.5558, 0.7986, 0.7807], ["Be", 0.1938, 0.2117, 0.8667], ["O", 0.4665, 0.5745, 0.6482], ["O", 0.99, 0.0389, 0.497], ["O", 0.2173, 0.7153, 0.4952], ["O", 0.5707, 0.8713, 0.5677], ["Be", 0.8648, 0.4194, 0.7223], ["O", 0.4162, 0.3812, 0.8774], ["Be", 0.2951, 0.0732, 0.5613], ["Be", 0.586, 0.2297, 0.8233], ["O", 0.1601, 0.8798, 0.9006], ["O", 0.1427, 0.2494, 0.6814], ["Be", 0.7031, 0.0471, 0.653], ["O", 0.9431, 0.515, 0.588], ["Be", 0.7306, 0.1996, 0.6059], ["O", 0.6233, 0.0989, 0.6075], ["Be", 0.4129, 0.4589, 0.6266], ["Be", 0.926, 0.0118, 0.7551], ["O", 0.1896, 0.1921, 0.4847], ["O", 0.1349, 0.4255, 0.6308], ["O", 0.5467, 0.6951, 0.9585], ["O", 0.7487, 0.3399, 0.7269], ["O", 0.0732, 0.5818, 0.7954], ["O", 0.7816, 0.5407, 0.9462], ["Be", 0.6272, 0.4008, 0.7049], ["O", 0.6859, 0.7835, 0.6939], ["O", 0.2409, 0.6964, 0.6676], ["Be", 0.529, 0.2348, 0.753], ["O", 0.1048, 0.5097, 0.7127], ["O", 0.3714, 0.6693, 0.8895], ["O", 0.4517, 0.8283, 0.6453], ["O", 0.7228, 0.9765, 0.8757], ["O", 0.3063, 0.4963, 0.8184], ["O", 0.1793, 0.8715, 0.605], ["Be", 0.4358, 0.7712, 0.8593], ["Be", 0.1102, 0.1117, 0.5139], ["Hf", 0.9897, 0.1528, 0.6827], ["Be", 0.3766, 0.6932, 0.6454], ["O", 0.8693, 0.5473, 0.7419], ["Be", 0.5794, 0.0014, 0.8654], ["Be", 0.2205, 0.325, 0.6474], ["Be", 0.6716, 0.2834, 0.5323], ["Be", 0.7847, 0.2276, 0.7631], ["O", 0.13, 0.6232, 0.9861], ["O", 0.6477, 0.333, 0.8529], ["O", 0.178, 0.5631, 0.5596], ["Be", 0.182, 0.1799, 0.9481], ["Be", 0.6302, 0.6103, 0.5069], ["O", 0.5184, 0.1117, 0.8468], ["Be", 0.1376, 0.6084, 0.5137], ["O", 0.877, 0.3742, 0.8859], ["Be", 0.0835, 0.5007, 0.5919], ["O", 0.0398, 0.542, 0.4876], ["O", 0.7542, 0.3003, 0.5727], ["Be", 0.785, 0.3087, 0.6741], ["O", 0.0477, 0.2104, 0.8593], ["Be", 0.7349, 0.7747, 0.6471], ["O", 0.2076, 0.0357, 0.7865], ["O", 0.4382, 0.7669, 0.8097], ["Be", 0.5606, 0.4178, 0.8792], ["O", 0.2402, 0.2639, 0.9131], ["Be", 0.6124, 0.5668, 0.6589], ["O", 0.9579, 0.9193, 0.5728], ["Be", 0.1167, 0.7228, 0.7759], ["O", 0.9401, 0.0314, 0.8104], ["Be", 0.0292, 0.8612, 0.9183], ["Be", 0.8241, 0.7141, 0.8623], ["O", 0.0979, 0.466, 0.873], ["O", 0.4033, 0.4595, 0.5733], ["O", 0.8022, 0.9781, 0.9601], ["O", 0.056, 0.1956, 0.9653], ["O", 0.4312, 0.1108, 0.6591], ["O", 0.3661, 0.7126, 0.5836], ["Hf", 0.4482, 0.9525, 0.694], ["Be", 0.1957, 0.6202, 0.7076], ["O", 0.1272, 0.8142, 0.8117], ["O", 0.5438, 0.01, 0.4941], ["O", 0.8471, 0.8845, 0.7422], ["O", 0.2562, 0.6582, 0.7554], ["Be", 0.4804, 0.1242, 0.6113], ["Be", 0.9095, 0.9124, 0.6219], ["O", 0.7115, 0.2026, 0.49], ["O", 0.6512, 0.1748, 0.7763], ["O", 0.6294, 0.1249, 0.9877], ["Be", 0.0093, 0.5815, 0.7432], ["O", 0.4639, 0.2858, 0.7953], ["O", 0.5212, 0.8746, 0.8788], ["Be", 0.0674, 0.4112, 0.6766], ["O", 0.7582, 0.9177, 0.6262], ["Be", 0.8586, 0.5058, 0.9026], ["Be", 0.215, 0.5523, 0.7877], ["Be", 0.0121, 0.3433, 0.8765], ["Be", 0.8953, 0.9793, 0.5349], ["O", 0.6563, 0.5337, 0.5481], ["O", 0.7099, 0.6417, 0.6293], ["O", 0.8789, 0.1393, 0.7366], ["Be", 0.4779, 0.6269, 0.9208], ["O", 0.6406, 0.0149, 0.7], ["O", 0.4657, 0.2707, 0.9539], ["O", 0.979, 0.7847, 0.9541], ["O", 0.6877, 0.4073, 0.6514], ["Be", 0.4338, 0.2508, 0.6753], ["O", 0.2602, 0.2634, 0.8254], ["Be", 0.3759, 0.7293, 0.7664], ["O", 0.476, 0.7776, 0.733], ["Be", 0.8525, 0.9424, 0.8439], ["Be", 0.378, 0.2958, 0.9183], ["O", 0.2656, 0.9361, 0.7059], ["O", 0.6762, 0.6984, 0.7721], ["Be", 0.9491, 0.176, 0.8237], ["O", 0.93, 0.3555, 0.6826], ["Be", 0.4844, 0.9353, 0.535], ["O", 0.0249, 0.0208, 0.6383], ["Be", 0.9299, 0.8027, 0.712], ["Hf", 0.1055, 0.963, 0.8403], ["O", 0.5392, 0.3238, 0.5328], ["O", 0.3613, 0.3405, 0.6467], ["O", 0.3787, 0.8695, 0.4604], ["O", 0.3913, 0.1739, 0.575], ["Be", 0.4825, 0.7998, 0.5967], ["O", 0.8918, 0.3687, 0.9864], ["O", 0.3511, 0.9431, 0.5513], ["Hf", 0.1302, 0.8517, 0.6668], ["Hf", 0.3614, 0.1185, 0.81], ["Be", 0.7633, 0.8186, 0.7829], ["O", 0.8692, 0.3745, 0.4624], ["O", 0.3864, 0.8731, 0.9842], ["Be", 0.6068, 0.0471, 0.758], ["Be", 0.6562, 0.8452, 0.8884], ["O", 0.0445, 0.7323, 0.7305], ["O", 0.9451, 0.9435, 0.8873], ["Hf", 0.774, 0.4883, 0.5959], ["O", 0.6991, 0.7087, 0.4853], ["O", 0.9461, 0.8103, 0.6609], ["O", 0.1537, 0.0812, 0.5601], ["O", 0.7257, 0.7321, 0.8981], ["Hf", 0.2756, 0.5085, 0.8854], ["O", 0.6273, 0.5539, 0.7127], ["O", 0.4571, 0.0712, 0.7524], ["O", 0.5764, 0.5392, 0.903], ["O", 0.3022, 0.4929, 0.9512], ["Be", 0.8248, 0.9784, 0.9131], ["Be", 0.3646, 0.3629, 0.822], ["Be", 0.5262, 0.4666, 0.539], ["O", 0.0491, 0.9971, 0.7219], ["Be", 0.6836, 0.9555, 0.581], ["Be", 0.7886, 0.3287, 0.8492], ["O", 0.8002, 0.1728, 0.6509], ["O", 0.2512, 0.0511, 0.9557], ["O", 0.3554, 0.3733, 0.4628], ["O", 0.8516, 0.2674, 0.809], ["Be", 0.0831, 0.9813, 0.5886], ["O", 0.6435, 0.916, 0.7757], ["Be", 0.246, 0.984, 0.9108], ["O", 0.8631, 0.8752, 0.4601], ["O", 0.8339, 0.8112, 0.8261], ["O", 0.5216, 0.3022, 0.7092], ["Be", 0.4237, 0.3054, 0.5598]]}, "structure_after_r2scan": {"lattice_angstrom": [[10.88, 0.0, 0.0], [0.0, 10.88, 0.0], [0.0, 0.0, 30.448]], "sites_fractional": [["Si", 0.9618, 0.9802, 0.4465], ["Si", 0.2557, 0.2632, 0.4457], ["Si", 0.9758, 0.4825, 0.446], ["Si", 0.2637, 0.7735, 0.4539], ["Si", 0.4787, 0.9741, 0.4439], ["Si", 0.7719, 0.2741, 0.4448], ["Si", 0.4568, 0.4742, 0.447], ["Si", 0.7624, 0.7654, 0.4441], ["Si", 0.1176, 0.3735, 0.402], ["Si", 0.3731, 0.1256, 0.4034], ["Si", 0.1205, 0.8768, 0.4073], ["Si", 0.36, 0.6257, 0.4051], ["Si", 0.6174, 0.3779, 0.4049], ["Si", 0.8701, 0.1267, 0.4007], ["Si", 0.622, 0.872, 0.4], ["Si", 0.872, 0.6239, 0.4014], ["Si", 0.9997, 0.2477, 0.3565], ["Si", 0.2466, 0.9988, 0.359], ["Si", 0.0017, 0.7493, 0.3586], ["Si", 0.2439, 0.499, 0.3576], ["Si", 0.5008, 0.2479, 0.3581], ["Si", 0.746, 0.9999, 0.3564], ["Si", 0.494, 0.7438, 0.358], ["Si", 0.7448, 0.4998, 0.3578], ["Si", 0.125, 0.125, 0.3127], ["Si", 0.375, 0.375, 0.3127], ["Si", 0.125, 0.625, 0.3127], ["Si", 0.375, 0.875, 0.3127], ["Si", 0.625, 0.125, 0.3127], ["Si", 0.875, 0.375, 0.3127], ["Si", 0.625, 0.625, 0.3127], ["Si", 0.875, 0.875, 0.3127], ["Si", 0.0, 0.0, 0.268], ["Si", 0.25, 0.25, 0.268], ["Si", 0.0, 0.5, 0.268], ["Si", 0.25, 0.75, 0.268], ["Si", 0.5, 0.0, 0.268], ["Si", 0.75, 0.25, 0.268], ["Si", 0.5, 0.5, 0.268], ["Si", 0.75, 0.75, 0.268], ["Si", 0.125, 0.375, 0.2233], ["Si", 0.375, 0.125, 0.2233], ["Si", 0.125, 0.875, 0.2233], ["Si", 0.375, 0.625, 0.2233], ["Si", 0.625, 0.375, 0.2233], ["Si", 0.875, 0.125, 0.2233], ["Si", 0.625, 0.875, 0.2233], ["Si", 0.875, 0.625, 0.2233], ["Si", 0.0, 0.25, 0.1787], ["Si", 0.25, 0.0, 0.1787], ["Si", 0.0, 0.75, 0.1787], ["Si", 0.25, 0.5, 0.1787], ["Si", 0.5, 0.25, 0.1787], ["Si", 0.75, 0.0, 0.1787], ["Si", 0.5, 0.75, 0.1787], ["Si", 0.75, 0.5, 0.1787], ["Si", 0.125, 0.125, 0.134], ["Si", 0.375, 0.375, 0.134], ["Si", 0.125, 0.625, 0.134], ["Si", 0.375, 0.875, 0.134], ["Si", 0.625, 0.125, 0.134], ["Si", 0.875, 0.375, 0.134], ["Si", 0.625, 0.625, 0.134], ["Si", 0.875, 0.875, 0.134], ["Si", 0.0027, 0.9979, 0.0884], ["Si", 0.2534, 0.2481, 0.0887], ["Si", 0.0062, 0.497, 0.0889], ["Si", 0.249, 0.7518, 0.0901], ["Si", 0.5055, 0.9944, 0.0901], ["Si", 0.7469, 0.2546, 0.0891], ["Si", 0.5042, 0.498, 0.0875], ["Si", 0.7537, 0.7466, 0.0879], ["Si", 0.1378, 0.3775, 0.0425], ["Si", 0.385, 0.1232, 0.0463], ["Si", 0.1299, 0.8743, 0.042], ["Si", 0.3782, 0.6303, 0.0467], ["Si", 0.6288, 0.3785, 0.0386], ["Si", 0.8759, 0.1287, 0.0475], ["Si", 0.6309, 0.8736, 0.043], ["Si", 0.8837, 0.6223, 0.0435], ["Si", 0.9882, 0.2654, 0.0042], ["Si", 0.2873, 0.9774, 0.0022], ["Si", 0.0297, 0.7225, 0.9991], ["Si", 0.2471, 0.5279, 0.9984], ["Si", 0.5225, 0.2239, 0.9984], ["Si", 0.7356, 0.0259, 0.0025], ["Si", 0.4842, 0.766, 0.0008], ["Si", 0.7905, 0.4772, 0.9965], ["O", 0.8895, 0.5837, 0.8654], ["Be", 0.6525, 0.612, 0.927], ["Be", 0.5884, 0.6913, 0.7205], ["O", 0.7523, 0.0064, 0.5383], ["O", 0.5024, 0.5387, 0.4934], ["Be", 0.0069, 0.5416, 0.8421], ["Be", 0.3124, 0.5668, 0.5662], ["Be", 0.1695, 0.9786, 0.738], ["Be", 0.2654, 0.8065, 0.5575], ["Be", 0.7019, 0.8924, 0.7188], ["Be", 0.7274, 0.5789, 0.7437], ["Be", 0.6755, 0.0663, 0.503], ["O", 0.2504, 0.0524, 0.8664], ["Be", 0.5446, 0.7882, 0.7795], ["Be", 0.1859, 0.2004, 0.8647], ["O", 0.4568, 0.5658, 0.6453], ["O", 0.9866, 0.0385, 0.4965], ["O", 0.2168, 0.7348, 0.5045], ["O", 0.5657, 0.8689, 0.5664], ["Be", 0.8603, 0.4062, 0.722], ["O", 0.4084, 0.3634, 0.8747], ["Be", 0.2937, 0.058, 0.5596], ["Be", 0.5752, 0.2165, 0.8229], ["O", 0.1494, 0.8792, 0.9027], ["O", 0.1462, 0.2208, 0.6802], ["Be", 0.699, 0.0393, 0.6522], ["O", 0.9406, 0.5088, 0.5902], ["Be", 0.7295, 0.1923, 0.6054], ["O", 0.6213, 0.0934, 0.6078], ["Be", 0.4051, 0.4469, 0.625], ["Be", 0.9154, 0.002, 0.7548], ["O", 0.1903, 0.1919, 0.4855], ["O", 0.1281, 0.4096, 0.6301], ["O", 0.5323, 0.6835, 0.9587], ["O", 0.7439, 0.3278, 0.7261], ["O", 0.0632, 0.5669, 0.7949], ["O", 0.7705, 0.5333, 0.946], ["Be", 0.6262, 0.3905, 0.6999], ["O", 0.666, 0.7782, 0.6909], ["O", 0.2345, 0.6819, 0.6649], ["Be", 0.5319, 0.2422, 0.7526], ["O", 0.0927, 0.5068, 0.7098], ["O", 0.3611, 0.6491, 0.8878], ["O", 0.4341, 0.8223, 0.6416], ["O", 0.7106, 0.9604, 0.8751], ["O", 0.2952, 0.4813, 0.8175], ["O", 0.1707, 0.8501, 0.596], ["Be", 0.4257, 0.7518, 0.8595], ["Be", 0.1086, 0.1084, 0.5126], ["Hf", 0.9893, 0.1367, 0.6816], ["Be", 0.3679, 0.6848, 0.6399], ["O", 0.8604, 0.5346, 0.7408], ["Be", 0.5674, 0.9875, 0.865], ["Be", 0.2136, 0.309, 0.6483], ["Be", 0.6741, 0.2788, 0.5314], ["Be", 0.7778, 0.2151, 0.7626], ["O", 0.1337, 0.6192, 0.9842], ["O", 0.638, 0.3188, 0.8526], ["O", 0.1741, 0.5512, 0.5587], ["Be", 0.1768, 0.1782, 0.9474], ["Be", 0.6293, 0.6037, 0.5072], ["O", 0.5079, 0.0979, 0.8452], ["Be", 0.1334, 0.6132, 0.5155], ["O", 0.866, 0.3589, 0.887], ["Be", 0.0804, 0.4888, 0.5912], ["O", 0.0433, 0.5549, 0.4847], ["O", 0.7558, 0.2922, 0.5721], ["Be", 0.786, 0.2927, 0.6736], ["O", 0.0391, 0.1975, 0.8587], ["Be", 0.719, 0.7689, 0.6448], ["O", 0.2002, 0.0126, 0.7851], ["O", 0.4311, 0.7499, 0.8091], ["Be", 0.5506, 0.4015, 0.8802], ["O", 0.233, 0.2615, 0.9111], ["Be", 0.5971, 0.5726, 0.6571], ["O", 0.9501, 0.9103, 0.5707], ["Be", 0.1035, 0.7102, 0.7782], ["O", 0.9308, 0.0167, 0.81], ["Be", 0.0191, 0.8533, 0.9192], ["Be", 0.8083, 0.6964, 0.86], ["O", 0.0859, 0.4523, 0.8728], ["O", 0.3991, 0.4452, 0.5719], ["O", 0.7997, 0.9751, 0.9592], ["O", 0.0495, 0.1976, 0.9628], ["O", 0.427, 0.1009, 0.6577], ["O", 0.3599, 0.6992, 0.5791], ["Hf", 0.439, 0.9414, 0.6923], ["Be", 0.1886, 0.613, 0.7065], ["O", 0.1184, 0.7938, 0.8165], ["O", 0.5435, 0.0111, 0.4927], ["O", 0.8355, 0.8757, 0.7401], ["O", 0.2473, 0.6448, 0.7549], ["Be", 0.4782, 0.1145, 0.6101], ["Be", 0.9056, 0.9007, 0.6199], ["O", 0.7155, 0.2014, 0.489], ["O", 0.641, 0.1644, 0.7746], ["O", 0.6293, 0.1232, 0.9867], ["Be", 0.998, 0.5768, 0.7417], ["O", 0.4558, 0.2747, 0.7936], ["O", 0.5071, 0.8621, 0.8778], ["Be", 0.0525, 0.4169, 0.6733], ["O", 0.7544, 0.9078, 0.6251], ["Be", 0.846, 0.4926, 0.9028], ["Be", 0.2045, 0.5393, 0.7869], ["Be", 0.0016, 0.3286, 0.8779], ["Be", 0.8904, 0.9746, 0.533], ["O", 0.6561, 0.5223, 0.5475], ["O", 0.7014, 0.6331, 0.6283], ["O", 0.8752, 0.1309, 0.7366], ["Be", 0.4485, 0.5937, 0.9283], ["O", 0.6344, 0.0085, 0.6988], ["O", 0.4596, 0.2585, 0.9525], ["O", 0.9719, 0.7734, 0.9544], ["O", 0.6905, 0.3865, 0.65], ["Be", 0.4279, 0.2399, 0.6742], ["O", 0.2501, 0.2491, 0.8224], ["Be", 0.3671, 0.714, 0.7661], ["O", 0.4636, 0.7643, 0.7319], ["Be", 0.843, 0.925, 0.8431], ["Be", 0.3742, 0.2799, 0.9158], ["O", 0.2544, 0.9267, 0.7015], ["O", 0.6668, 0.6868, 0.7689], ["Be", 0.9399, 0.1612, 0.8237], ["O", 0.9284, 0.3436, 0.6825], ["Be", 0.4841, 0.9314, 0.5318], ["O", 0.0278, 0.009, 0.6354], ["Be", 0.9379, 0.8108, 0.7119], ["Hf", 0.0973, 0.9493, 0.8408], ["O", 0.5398, 0.3136, 0.5322], ["O", 0.3544, 0.33, 0.6461], ["O", 0.3795, 0.8701, 0.4615], ["O", 0.39, 0.1602, 0.573], ["Be", 0.4573, 0.8089, 0.5913], ["O", 0.8906, 0.369, 0.9862], ["O", 0.3506, 0.9279, 0.5494], ["Hf", 0.1321, 0.8389, 0.6583], ["Hf", 0.3517, 0.1037, 0.8076], ["Be", 0.7534, 0.8072, 0.7806], ["O", 0.8715, 0.3778, 0.4629], ["O", 0.3837, 0.8716, 0.9835], ["Be", 0.5944, 0.0366, 0.7559], ["Be", 0.6409, 0.8292, 0.8873], ["O", 0.034, 0.7235, 0.7332], ["O", 0.933, 0.927, 0.8861], ["Hf", 0.7706, 0.4787, 0.5963], ["O", 0.6988, 0.7028, 0.4857], ["O", 0.9485, 0.8024, 0.6598], ["O", 0.1528, 0.0684, 0.5578], ["O", 0.7065, 0.7126, 0.8946], ["Hf", 0.2663, 0.4893, 0.8841], ["O", 0.6203, 0.5444, 0.7089], ["O", 0.4449, 0.0457, 0.7515], ["O", 0.5585, 0.5165, 0.9074], ["O", 0.3219, 0.5019, 0.951], ["Be", 0.8137, 0.9659, 0.9121], ["Be", 0.3551, 0.3485, 0.8205], ["Be", 0.5253, 0.4563, 0.538], ["O", 0.0362, 0.9794, 0.7218], ["Be", 0.6804, 0.9489, 0.5794], ["Be", 0.7788, 0.3132, 0.8501], ["O", 0.8016, 0.1591, 0.6499], ["O", 0.2475, 0.0507, 0.9554], ["O", 0.3549, 0.3702, 0.463], ["O", 0.8408, 0.2516, 0.8098], ["Be", 0.0787, 0.968, 0.5842], ["O", 0.6332, 0.9044, 0.774], ["Be", 0.2395, 0.9805, 0.9111], ["O", 0.8594, 0.8748, 0.4611], ["O", 0.8217, 0.7959, 0.8242], ["O", 0.5172, 0.2957, 0.7073], ["Be", 0.4215, 0.2915, 0.557]]}, "definitions": "The barrier for holes is the channel's valence edge less the insulator's, and that for electrons is the insulator's conduction edge less the channel's. By our own rule, the glass's valence edge passes over one filled level for every 20 anions, which in oxides usually puts it 0.2 to 0.7 eV under the highest, and with nitrogen can put it further. Its conduction edge passes over up to as many empty levels that are spread over fewer than ten atoms.", "run_times": ["r²SCAN and HSE06 on the channel's crystal in our DFT code (8 atoms): 26 s on 16 vCPUs (Intel Xeon).", "melt, quench and vibrations of the glass with PET-MAD, 6 runs (141 atoms): 4,063 to 6,472 s each on 4 vCPUs (AMD EPYC).", "r²SCAN relaxation of the glass in our DFT code, 6 runs (141 atoms): 141 to 442 s each on 16 vCPUs (AMD EPYC, Intel Xeon).", "levels of the glass in our DFT code, once with HSE06 and twice with dielectric-dependent PBE0, 6 runs (141 atoms): 190 to 374 s each on 16 vCPUs (AMD EPYC).", "melt and quench of the insulator on the channel with PET-MAD, 10 runs (259 atoms): 1,436 to 1,662 s each on 16 vCPUs (AMD EPYC).", "r²SCAN relaxation of the stack in our DFT code, 10 runs (259 atoms): 116 to 471 s each on 16 vCPUs (AMD EPYC, Intel Xeon)."]}